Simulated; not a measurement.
{"material": "amorphous Al₀.₅Ti₀.₅O₁.₂₇N₀.₃₂ on GaN", "family": "amorphous insulators on GaN and silicon carbide", "design": {"channel": "GaN", "host": "Ti", "guest": "Al", "share": 0.5, "nitrogen": 0.2}, "what": "one periodic stack of amorphous Al₀.₅Ti₀.₅O₁.₂₇N₀.₃₂ and GaN(0001), with two interfaces", "formula": "Al23Ga120Ti23H18N137O64", "method": "Quenched from the melt with the learned potential PET-MAD, and partly relaxed in r²SCAN with the channel's inner planes held. The barriers use this stack's line-up, HSE06 edges for the channel, and dielectric-dependent PBE0 edges for the vibrating glass. The channel is two mirrored halves, whose backs are capped with hydrogen and face each other across a gap.", "check_against_measurements": {"summary": "Barriers for holes were compared with 18 photoemission values from three groups, mostly of simple oxides on GaN. A change of insulator within one group's values was 0.63 eV off, against 1.03 eV for predicting no change, but among the metal oxides alone it was hardly better than predicting no change. Barriers for electrons failed the same check (1.6 eV off, no better than no change), and oxynitrides, the interface's own dipole and the other properties are unchecked.", "properties": {"barrier for holes": {"bar": "missed, with an error in a change of 0.63 eV, where 0.5 was allowed and predicting no change gives 1.03", "least_change_taken_as_resolved": "0.65 eV"}}, "failed": {"barrier for electrons": "an error in a change of 1.63 eV, against a bar of 0.50 and 1.60 for predicting no change"}}, "known_limit": "Against 12 measured cases on GaN and SiC, ten of this method's conduction edges were within about 0.8 eV, as often high as low. MgO's was about 3 eV too low, and that of an oxide of Al and Ti 1.5 eV too high. So a change in the barrier for electrons between insulators was no better than predicting none.", "caveats": ["By our own rule, a cell is partly crystallised if its cations' strongest Bragg peak is over half a perfect crystal's. Glassy ones have 0.15 to 0.4 of it, and some lie between.", "The hybrid's gaps of these glasses can miss those of real films by about 2 eV either way. Silica's is 9.9 eV against a measured 8.9 (Afanas'ev and Stesmans, 2000), and MgO's barriers on GaN are 2.3 eV for holes and 0.1 for electrons, against a measured 1.2 and 2.8 (Supardan and colleagues, 2019)."], "why_null": "On GaN, this method put the conduction edge about 3 eV too low for MgO, and 1.5 eV too high for an oxide of Al and Ti, so it gives no barrier for electrons for insulators like those.", "against_photoemission": "This very pair wasn't compared. In the check's Al₀.₆₄Ti₀.₃₆O₁.₆₈ on GaN, the insulator's conduction edge over the channel's valence edge is 1.55 eV above one group's measured value, and the barrier for holes is 0.66 eV above one group's measured value. Nitrogen moves the valence edge, and this design may miss by another amount.", "quench_ps": 13.8, "partly_crystallised": false, "strongest_bragg_peak_of_the_cations": 0.254, "barriers_ev": {"electrons": null, "holes": 0.15}, "r2scan_gap_at_one_k_point_ev": 1.893, "largest_force_left_ev_angstrom": 0.083, "structure_from_learned_potential": {"lattice_angstrom": [[9.567, 5.524, 0.0], [-9.567, 5.524, 0.0], [0.0, 0.0, 46.209]], "sites_fractional": [["Ga", 0.9975, 0.501, 0.6079], ["Ga", 0.1706, 0.8338, 0.6083], ["Ga", 0.9995, 0.9982, 0.602], ["Ga", 0.1619, 0.3339, 0.6064], ["Ga", 0.3341, 0.6701, 0.608], ["Ga", 0.335, 0.1633, 0.6074], ["Ga", 0.4947, 0.4964, 0.6047], ["Ga", 0.664, 0.8295, 0.6066], ["Ga", 0.4988, 0.9978, 0.6059], ["Ga", 0.6666, 0.3313, 0.6062], ["Ga", 0.8282, 0.6605, 0.6067], ["Ga", 0.8337, 0.169, 0.6084], ["N", 0.166, 0.6658, 0.594], ["N", 0.3333, 0.9984, 0.592], ["N", 0.1663, 0.1669, 0.5942], ["N", 0.3288, 0.4991, 0.5929], ["N", 0.5002, 0.832, 0.5928], ["N", 0.4986, 0.3317, 0.5932], ["N", 0.6642, 0.6635, 0.5924], ["N", 0.8326, 0.9992, 0.5941], ["N", 0.667, 0.1637, 0.593], ["N", 0.8323, 0.4992, 0.5923], ["N", 0.9984, 0.8299, 0.5947], ["N", 0.9973, 0.3345, 0.5932], ["Ga", 0.1667, 0.6663, 0.5516], ["Ga", 0.3335, 0.9996, 0.5506], ["Ga", 0.1683, 0.1681, 0.5506], ["Ga", 0.3327, 0.5006, 0.5507], ["Ga", 0.4994, 0.8329, 0.5508], ["Ga", 0.5003, 0.3329, 0.5508], ["Ga", 0.6666, 0.6663, 0.5505], ["Ga", 0.8319, 0.0003, 0.5507], ["Ga", 0.6667, 0.1662, 0.5509], ["Ga", 0.8334, 0.4996, 0.5507], ["Ga", 0.0002, 0.8314, 0.5508], ["Ga", 0.9992, 0.3339, 0.5511], ["N", 0.0, 0.5, 0.5371], ["N", 0.1667, 0.8333, 0.5371], ["N", 0.0, 0.0, 0.5371], ["N", 0.1667, 0.3333, 0.5371], ["N", 0.3333, 0.6667, 0.5371], ["N", 0.3333, 0.1667, 0.5371], ["N", 0.5, 0.5, 0.5371], ["N", 0.6667, 0.8333, 0.5371], ["N", 0.5, 0.0, 0.5371], ["N", 0.6667, 0.3333, 0.5371], ["N", 0.8333, 0.6667, 0.5371], ["N", 0.8333, 0.1667, 0.5371], ["Ga", 0.0, 0.5, 0.4948], ["Ga", 0.1667, 0.8333, 0.4948], ["Ga", 0.0, 0.0, 0.4948], ["Ga", 0.1667, 0.3333, 0.4948], ["Ga", 0.3333, 0.6667, 0.4948], ["Ga", 0.3333, 0.1667, 0.4948], ["Ga", 0.5, 0.5, 0.4948], ["Ga", 0.6667, 0.8333, 0.4948], ["Ga", 0.5, 0.0, 0.4948], ["Ga", 0.6667, 0.3333, 0.4948], ["Ga", 0.8333, 0.6667, 0.4948], ["Ga", 0.8333, 0.1667, 0.4948], ["N", 0.1667, 0.6667, 0.4809], ["N", 0.3333, 1.0, 0.4809], ["N", 0.1667, 0.1667, 0.4809], ["N", 0.3333, 0.5, 0.4809], ["N", 0.5, 0.8333, 0.4809], ["N", 0.5, 0.3333, 0.4809], ["N", 0.6667, 0.6667, 0.4809], ["N", 0.8333, 1.0, 0.4809], ["N", 0.6667, 0.1667, 0.4809], ["N", 0.8333, 0.5, 0.4809], ["N", 0.0, 0.8333, 0.4809], ["N", 1.0, 0.3333, 0.4809], ["Ga", 0.1667, 0.6667, 0.4386], ["Ga", 0.3333, 1.0, 0.4386], ["Ga", 0.1667, 0.1667, 0.4386], ["Ga", 0.3333, 0.5, 0.4386], ["Ga", 0.5, 0.8333, 0.4386], ["Ga", 0.5, 0.3333, 0.4386], ["Ga", 0.6667, 0.6667, 0.4386], ["Ga", 0.8333, 1.0, 0.4386], ["Ga", 0.6667, 0.1667, 0.4386], ["Ga", 0.8333, 0.5, 0.4386], ["Ga", 0.0, 0.8333, 0.4386], ["Ga", 1.0, 0.3333, 0.4386], ["N", 0.0, 0.5, 0.4247], ["N", 0.1667, 0.8333, 0.4247], ["N", 0.0, 0.0, 0.4247], ["N", 0.1667, 0.3333, 0.4247], ["N", 0.3333, 0.6667, 0.4247], ["N", 0.3333, 0.1667, 0.4247], ["N", 0.5, 0.5, 0.4247], ["N", 0.6667, 0.8333, 0.4247], ["N", 0.5, 0.0, 0.4247], ["N", 0.6667, 0.3333, 0.4247], ["N", 0.8333, 0.6667, 0.4247], ["N", 0.8333, 0.1667, 0.4247], ["Ga", 0.0, 0.5, 0.3824], ["Ga", 0.1667, 0.8333, 0.3824], ["Ga", 0.0, 0.0, 0.3824], ["Ga", 0.1667, 0.3333, 0.3824], ["Ga", 0.3333, 0.6667, 0.3824], ["Ga", 0.3333, 0.1667, 0.3824], ["Ga", 0.5, 0.5, 0.3824], ["Ga", 0.6667, 0.8333, 0.3824], ["Ga", 0.5, 0.0, 0.3824], ["Ga", 0.6667, 0.3333, 0.3824], ["Ga", 0.8333, 0.6667, 0.3824], ["Ga", 0.8333, 0.1667, 0.3824], ["N", 0.1667, 0.6667, 0.3685], ["N", 0.3333, 1.0, 0.3685], ["N", 0.1667, 0.1667, 0.3685], ["N", 0.3333, 0.5, 0.3685], ["N", 0.5, 0.8333, 0.3685], ["N", 0.5, 0.3333, 0.3685], ["N", 0.6667, 0.6667, 0.3685], ["N", 0.8333, 1.0, 0.3685], ["N", 0.6667, 0.1667, 0.3685], ["N", 0.8333, 0.5, 0.3685], ["N", 0.0, 0.8333, 0.3685], ["N", 1.0, 0.3333, 0.3685], ["H", 0.3333, 1.0, 0.3464], ["H", 0.1667, 0.1667, 0.3464], ["H", 0.3333, 0.5, 0.3464], ["H", 0.5, 0.8333, 0.3464], ["H", 0.6667, 0.6667, 0.3464], ["H", 0.6667, 0.1667, 0.3464], ["H", 0.8333, 0.5, 0.3464], ["H", 0.0, 0.8333, 0.3464], ["H", 1.0, 0.3333, 0.3464], ["Ga", 0.9966, 0.4965, 0.9995], ["Ga", 0.1655, 0.8293, 0.9964], ["Ga", 0.0001, 0.0038, 0.001], ["Ga", 0.1727, 0.3387, 0.9971], ["Ga", 0.3394, 0.6666, 0.9998], ["Ga", 0.3341, 0.1664, 0.0008], ["Ga", 0.5025, 0.5019, 0.0012], ["Ga", 0.6691, 0.8357, 0.0024], ["Ga", 0.4959, 0.9958, 0.001], ["Ga", 0.6621, 0.3337, 0.9966], ["Ga", 0.8331, 0.6689, 0.0032], ["Ga", 0.8343, 0.1685, 0.0012], ["N", 0.1681, 0.6651, 0.0116], ["N", 0.3282, 0.9961, 0.0133], ["N", 0.1681, 0.1691, 0.0137], ["N", 0.3355, 0.5011, 0.0144], ["N", 0.5007, 0.8329, 0.0151], ["N", 0.4996, 0.333, 0.0138], ["N", 0.6664, 0.6686, 0.0154], ["N", 0.8348, 0.0027, 0.0152], ["N", 0.6641, 0.1675, 0.0124], ["N", 0.8299, 0.4977, 0.0136], ["N", 0.0043, 0.8359, 0.0136], ["N", 0.0035, 0.3345, 0.0132], ["Ga", 0.1671, 0.6669, 0.0551], ["Ga", 0.3318, 0.9989, 0.0558], ["Ga", 0.1671, 0.1679, 0.0559], ["Ga", 0.3331, 0.4998, 0.0561], ["Ga", 0.4997, 0.8329, 0.0568], ["Ga", 0.5005, 0.3332, 0.056], ["Ga", 0.6662, 0.6667, 0.0571], ["Ga", 0.8339, 0.0005, 0.057], ["Ga", 0.6662, 0.1673, 0.0555], ["Ga", 0.8325, 0.4986, 0.0559], ["Ga", 0.0018, 0.8344, 0.056], ["Ga", 0.0016, 0.3339, 0.0557], ["N", 0.0, 0.5, 0.0701], ["N", 0.1667, 0.8333, 0.0701], ["N", 0.0, 0.0, 0.0701], ["N", 0.1667, 0.3333, 0.0701], ["N", 0.3333, 0.6667, 0.0701], ["N", 0.3333, 0.1667, 0.0701], ["N", 0.5, 0.5, 0.0701], ["N", 0.6667, 0.8333, 0.0701], ["N", 0.5, 0.0, 0.0701], ["N", 0.6667, 0.3333, 0.0701], ["N", 0.8333, 0.6667, 0.0701], ["N", 0.8333, 0.1667, 0.0701], ["Ga", 0.0, 0.5, 0.1124], ["Ga", 0.1667, 0.8333, 0.1124], ["Ga", 0.0, 0.0, 0.1124], ["Ga", 0.1667, 0.3333, 0.1124], ["Ga", 0.3333, 0.6667, 0.1124], ["Ga", 0.3333, 0.1667, 0.1124], ["Ga", 0.5, 0.5, 0.1124], ["Ga", 0.6667, 0.8333, 0.1124], ["Ga", 0.5, 0.0, 0.1124], ["Ga", 0.6667, 0.3333, 0.1124], ["Ga", 0.8333, 0.6667, 0.1124], ["Ga", 0.8333, 0.1667, 0.1124], ["N", 0.1667, 0.6667, 0.1263], ["N", 0.3333, 1.0, 0.1263], ["N", 0.1667, 0.1667, 0.1263], ["N", 0.3333, 0.5, 0.1263], ["N", 0.5, 0.8333, 0.1263], ["N", 0.5, 0.3333, 0.1263], ["N", 0.6667, 0.6667, 0.1263], ["N", 0.8333, 1.0, 0.1263], ["N", 0.6667, 0.1667, 0.1263], ["N", 0.8333, 0.5, 0.1263], ["N", 0.0, 0.8333, 0.1263], ["N", 1.0, 0.3333, 0.1263], ["Ga", 0.1667, 0.6667, 0.1686], ["Ga", 0.3333, 1.0, 0.1686], ["Ga", 0.1667, 0.1667, 0.1686], ["Ga", 0.3333, 0.5, 0.1686], ["Ga", 0.5, 0.8333, 0.1686], ["Ga", 0.5, 0.3333, 0.1686], ["Ga", 0.6667, 0.6667, 0.1686], ["Ga", 0.8333, 1.0, 0.1686], ["Ga", 0.6667, 0.1667, 0.1686], ["Ga", 0.8333, 0.5, 0.1686], ["Ga", 0.0, 0.8333, 0.1686], ["Ga", 1.0, 0.3333, 0.1686], ["N", 0.0, 0.5, 0.1825], ["N", 0.1667, 0.8333, 0.1825], ["N", 0.0, 0.0, 0.1825], ["N", 0.1667, 0.3333, 0.1825], ["N", 0.3333, 0.6667, 0.1825], ["N", 0.3333, 0.1667, 0.1825], ["N", 0.5, 0.5, 0.1825], ["N", 0.6667, 0.8333, 0.1825], ["N", 0.5, 0.0, 0.1825], ["N", 0.6667, 0.3333, 0.1825], ["N", 0.8333, 0.6667, 0.1825], ["N", 0.8333, 0.1667, 0.1825], ["Ga", 0.0, 0.5, 0.2248], ["Ga", 0.1667, 0.8333, 0.2248], ["Ga", 0.0, 0.0, 0.2248], ["Ga", 0.1667, 0.3333, 0.2248], ["Ga", 0.3333, 0.6667, 0.2248], ["Ga", 0.3333, 0.1667, 0.2248], ["Ga", 0.5, 0.5, 0.2248], ["Ga", 0.6667, 0.8333, 0.2248], ["Ga", 0.5, 0.0, 0.2248], ["Ga", 0.6667, 0.3333, 0.2248], ["Ga", 0.8333, 0.6667, 0.2248], ["Ga", 0.8333, 0.1667, 0.2248], ["N", 0.1667, 0.6667, 0.2387], ["N", 0.3333, 1.0, 0.2387], ["N", 0.1667, 0.1667, 0.2387], ["N", 0.3333, 0.5, 0.2387], ["N", 0.5, 0.8333, 0.2387], ["N", 0.5, 0.3333, 0.2387], ["N", 0.6667, 0.6667, 0.2387], ["N", 0.8333, 1.0, 0.2387], ["N", 0.6667, 0.1667, 0.2387], ["N", 0.8333, 0.5, 0.2387], ["N", 0.0, 0.8333, 0.2387], ["N", 1.0, 0.3333, 0.2387], ["H", 0.3333, 1.0, 0.2607], ["H", 0.1667, 0.1667, 0.2607], ["H", 0.3333, 0.5, 0.2607], ["H", 0.5, 0.8333, 0.2607], ["H", 0.6667, 0.6667, 0.2607], ["H", 0.6667, 0.1667, 0.2607], ["H", 0.8333, 0.5, 0.2607], ["H", 0.0, 0.8333, 0.2607], ["H", 1.0, 0.3333, 0.2607], ["O", 0.9646, 0.822, 0.9099], ["N", 0.638, 0.4997, 0.6944], ["O", 0.3021, 0.4747, 0.6973], ["O", 0.4694, 0.3519, 0.7341], ["Al", 0.3614, 0.4179, 0.8188], ["O", 0.8912, 0.0018, 0.9028], ["N", 0.1854, 0.4087, 0.8205], ["O", 0.593, 0.0316, 0.8633], ["Al", 0.9967, 0.4014, 0.8909], ["O", 0.0398, 0.0855, 0.6767], ["O", 0.2084, 0.6313, 0.7904], ["O", 0.0632, 0.4629, 0.7427], ["O", 0.8293, 0.6966, 0.9636], ["O", 0.6867, 0.3251, 0.6452], ["Al", 0.289, 0.653, 0.895], ["Ti", 0.5327, 0.5251, 0.8869], ["Ti", 0.0568, 0.9842, 0.8853], ["Ti", 0.634, 0.6386, 0.6637], ["Al", 0.1152, 0.6289, 0.759], ["Al", 0.0321, 0.6266, 0.9345], ["Ti", 0.6521, 0.7198, 0.7786], ["O", 0.6232, 0.9896, 0.8039], ["Al", 0.1005, 0.0538, 0.7088], ["O", 0.733, 0.6145, 0.8605], ["Ti", 0.3272, 0.0043, 0.6679], ["O", 0.1982, 0.8589, 0.6468], ["O", 0.193, 0.146, 0.9108], ["N", 0.989, 0.872, 0.8524], ["Ti", 0.2602, 0.2998, 0.8858], ["O", 0.3037, 0.0932, 0.7587], ["Ti", 0.338, 0.9586, 0.7309], ["O", 0.1989, 0.9283, 0.8843], ["O", 0.4491, 0.9387, 0.963], ["Al", 0.9639, 0.7166, 0.7994], ["N", 0.6731, 0.6828, 0.9095], ["Ti", 0.2288, 0.0684, 0.7957], ["O", 0.113, 0.3344, 0.8855], ["O", 0.3851, 0.6621, 0.9601], ["O", 0.2287, 0.0037, 0.7018], ["Al", 0.3217, 0.2746, 0.7567], ["O", 0.954, 0.6216, 0.7674], ["O", 0.5529, 0.6907, 0.6936], ["Al", 0.3136, 0.5005, 0.6598], ["O", 0.7744, 0.9229, 0.769], ["O", 0.6463, 0.944, 0.9157], ["Al", 0.5061, 0.8315, 0.9439], ["O", 0.7855, 0.1591, 0.7471], ["O", 0.9939, 0.4143, 0.8521], ["N", 0.8196, 0.7546, 0.801], ["O", 0.7477, 0.3962, 0.7425], ["N", 0.3826, 0.8214, 0.9122], ["N", 0.7781, 0.3237, 0.6941], ["Ti", 0.1437, 0.5544, 0.83], ["Ti", 0.1533, 0.8557, 0.8484], ["O", 0.0859, 0.8838, 0.7867], ["Al", 0.3211, 0.9208, 0.9349], ["O", 0.5018, 0.9915, 0.6462], ["O", 0.8426, 0.1652, 0.9607], ["O", 0.3676, 0.5444, 0.9052], ["Al", 0.6959, 0.0103, 0.8387], ["Al", 0.9829, 0.8408, 0.9478], ["O", 0.0786, 0.1043, 0.79], ["O", 0.3429, 0.1454, 0.6459], ["N", 0.5084, 0.1525, 0.6929], ["N", 0.8463, 0.5515, 0.9189], ["Al", 0.8257, 0.6647, 0.8941], ["Ti", 0.5962, 0.3182, 0.7122], ["O", 0.7879, 0.6276, 0.6464], ["O", 0.8481, 0.2959, 0.9097], ["Al", 0.0028, 0.2145, 0.668], ["O", 0.528, 0.5232, 0.9609], ["Ti", 0.6594, 0.1632, 0.6713], ["N", 0.6491, 0.3496, 0.9553], ["Al", 0.4806, 0.243, 0.9346], ["Al", 0.3694, 0.5038, 0.9445], ["O", 0.2789, 0.9998, 0.8268], ["Al", 0.1769, 0.1704, 0.9483], ["Ti", 0.5342, 0.544, 0.7208], ["O", 0.915, 0.61, 0.7028], ["O", 0.8766, 0.1325, 0.8354], ["Ti", 0.0492, 0.2639, 0.8437], ["O", 0.3986, 0.4155, 0.8562], ["O", 0.1791, 0.2189, 0.73], ["O", 0.1509, 0.1676, 0.8578], ["O", 0.1577, 0.3514, 0.6468], ["N", 0.4728, 0.373, 0.9092], ["O", 0.6543, 0.8003, 0.6459], ["N", 0.2158, 0.3451, 0.9575], ["Al", 0.7194, 0.8599, 0.8937], ["O", 0.3287, 0.1551, 0.9594], ["O", 0.9674, 0.4849, 0.9598], ["Ti", 0.87, 0.3148, 0.7287], ["O", 0.6741, 0.8708, 0.9627], ["O", 0.4999, 0.0134, 0.7489], ["O", 0.3163, 0.4532, 0.7543], ["O", 0.3505, 0.6666, 0.6479], ["O", 0.1107, 0.5699, 0.9075], ["O", 0.7092, 0.8576, 0.8546], ["Ti", 0.8325, 0.4923, 0.669], ["Ti", 0.3698, 0.6136, 0.7787], ["N", 0.4905, 0.5891, 0.8023], ["N", 0.1378, 0.8117, 0.9528], ["Ti", 0.5084, 0.8488, 0.6757], ["O", 0.0487, 0.6766, 0.8273], ["O", 0.8514, 0.1774, 0.6478], ["N", 0.5114, 0.7645, 0.7611], ["O", 0.0046, 0.2917, 0.7024], ["O", 0.9743, 0.5168, 0.6471], ["O", 0.988, 0.9379, 0.7356], ["Ti", 0.6297, 0.9744, 0.7662], ["Al", 0.7995, 0.7713, 0.8397], ["O", 0.6563, 0.001, 0.688], ["Ti", 0.1716, 0.3833, 0.7241], ["Ti", 0.8305, 0.0215, 0.9423], ["Al", 0.8106, 0.3825, 0.9361], ["O", 0.2645, 0.6639, 0.8571], ["O", 0.3795, 0.8699, 0.6951], ["Ti", 0.8237, 0.5853, 0.7362], ["Ti", 0.9515, 0.9435, 0.7729], ["Al", 0.6884, 0.5527, 0.9425], ["O", 0.3454, 0.281, 0.7957], ["Al", 0.5243, 0.9929, 0.8967], ["N", 0.6842, 0.634, 0.7463], ["N", 0.9994, 0.0114, 0.9586], ["O", 0.4702, 0.5019, 0.6455], ["O", 0.2198, 0.7891, 0.7426], ["O", 0.456, 0.0871, 0.9173]]}, "structure_after_r2scan": {"lattice_angstrom": [[9.567, 5.524, 0.0], [-9.567, 5.524, 0.0], [0.0, 0.0, 46.209]], "sites_fractional": [["Ga", 0.9966, 0.5009, 0.6082], ["Ga", 0.1697, 0.8334, 0.6085], ["Ga", 0.9987, 0.9979, 0.6029], ["Ga", 0.1606, 0.333, 0.6064], ["Ga", 0.3327, 0.6688, 0.6083], ["Ga", 0.3343, 0.1632, 0.6078], ["Ga", 0.494, 0.4962, 0.6051], ["Ga", 0.6629, 0.8291, 0.6071], ["Ga", 0.4978, 0.9974, 0.6063], ["Ga", 0.666, 0.3313, 0.6068], ["Ga", 0.8267, 0.6598, 0.6072], ["Ga", 0.8325, 0.1685, 0.6085], ["N", 0.1653, 0.6656, 0.594], ["N", 0.3328, 0.9986, 0.5922], ["N", 0.1656, 0.1662, 0.5942], ["N", 0.328, 0.4985, 0.5929], ["N", 0.4988, 0.8314, 0.593], ["N", 0.4981, 0.3316, 0.5933], ["N", 0.6632, 0.6633, 0.5926], ["N", 0.8317, 0.9986, 0.5941], ["N", 0.666, 0.1636, 0.5931], ["N", 0.8314, 0.499, 0.5924], ["N", 0.9972, 0.8295, 0.5948], ["N", 0.9964, 0.3343, 0.5932], ["Ga", 0.1666, 0.6662, 0.5518], ["Ga", 0.3336, 0.9997, 0.5509], ["Ga", 0.168, 0.1679, 0.5509], ["Ga", 0.3326, 0.5006, 0.5509], ["Ga", 0.4993, 0.8329, 0.5511], ["Ga", 0.5003, 0.333, 0.5511], ["Ga", 0.6665, 0.6663, 0.5508], ["Ga", 0.8319, 0.0002, 0.551], ["Ga", 0.6666, 0.1662, 0.5512], ["Ga", 0.8333, 0.4996, 0.551], ["Ga", 1.0, 0.8314, 0.5511], ["Ga", 0.9991, 0.334, 0.5513], ["N", 0.0, 0.5, 0.5371], ["N", 0.1667, 0.8333, 0.5371], ["N", 0.0, 0.0, 0.5371], ["N", 0.1667, 0.3333, 0.5371], ["N", 0.3333, 0.6667, 0.5371], ["N", 0.3333, 0.1667, 0.5371], ["N", 0.5, 0.5, 0.5371], ["N", 0.6667, 0.8333, 0.5371], ["N", 0.5, 0.0, 0.5371], ["N", 0.6667, 0.3333, 0.5371], ["N", 0.8333, 0.6667, 0.5371], ["N", 0.8333, 0.1667, 0.5371], ["Ga", 0.0, 0.5, 0.4948], ["Ga", 0.1667, 0.8333, 0.4948], ["Ga", 0.0, 0.0, 0.4948], ["Ga", 0.1667, 0.3333, 0.4948], ["Ga", 0.3333, 0.6667, 0.4948], ["Ga", 0.3333, 0.1667, 0.4948], ["Ga", 0.5, 0.5, 0.4948], ["Ga", 0.6667, 0.8333, 0.4948], ["Ga", 0.5, 0.0, 0.4948], ["Ga", 0.6667, 0.3333, 0.4948], ["Ga", 0.8333, 0.6667, 0.4948], ["Ga", 0.8333, 0.1667, 0.4948], ["N", 0.1667, 0.6667, 0.4809], ["N", 0.3333, 1.0, 0.4809], ["N", 0.1667, 0.1667, 0.4809], ["N", 0.3333, 0.5, 0.4809], ["N", 0.5, 0.8333, 0.4809], ["N", 0.5, 0.3333, 0.4809], ["N", 0.6667, 0.6667, 0.4809], ["N", 0.8333, 1.0, 0.4809], ["N", 0.6667, 0.1667, 0.4809], ["N", 0.8333, 0.5, 0.4809], ["N", 0.0, 0.8333, 0.4809], ["N", 1.0, 0.3333, 0.4809], ["Ga", 0.1667, 0.6667, 0.4386], ["Ga", 0.3333, 1.0, 0.4386], ["Ga", 0.1667, 0.1667, 0.4386], ["Ga", 0.3333, 0.5, 0.4386], ["Ga", 0.5, 0.8333, 0.4386], ["Ga", 0.5, 0.3333, 0.4386], ["Ga", 0.6667, 0.6667, 0.4386], ["Ga", 0.8333, 1.0, 0.4386], ["Ga", 0.6667, 0.1667, 0.4386], ["Ga", 0.8333, 0.5, 0.4386], ["Ga", 0.0, 0.8333, 0.4386], ["Ga", 1.0, 0.3333, 0.4386], ["N", 0.0, 0.5, 0.4247], ["N", 0.1667, 0.8333, 0.4247], ["N", 0.0, 0.0, 0.4247], ["N", 0.1667, 0.3333, 0.4247], ["N", 0.3333, 0.6667, 0.4247], ["N", 0.3333, 0.1667, 0.4247], ["N", 0.5, 0.5, 0.4247], ["N", 0.6667, 0.8333, 0.4247], ["N", 0.5, 0.0, 0.4247], ["N", 0.6667, 0.3333, 0.4247], ["N", 0.8333, 0.6667, 0.4247], ["N", 0.8333, 0.1667, 0.4247], ["Ga", 0.0, 0.5, 0.3824], ["Ga", 0.1667, 0.8333, 0.3824], ["Ga", 0.0, 0.0, 0.3824], ["Ga", 0.1667, 0.3333, 0.3824], ["Ga", 0.3333, 0.6667, 0.3824], ["Ga", 0.3333, 0.1667, 0.3824], ["Ga", 0.5, 0.5, 0.3824], ["Ga", 0.6667, 0.8333, 0.3824], ["Ga", 0.5, 0.0, 0.3824], ["Ga", 0.6667, 0.3333, 0.3824], ["Ga", 0.8333, 0.6667, 0.3824], ["Ga", 0.8333, 0.1667, 0.3824], ["N", 0.1667, 0.6667, 0.3685], ["N", 0.3333, 1.0, 0.3685], ["N", 0.1667, 0.1667, 0.3685], ["N", 0.3333, 0.5, 0.3685], ["N", 0.5, 0.8333, 0.3685], ["N", 0.5, 0.3333, 0.3685], ["N", 0.6667, 0.6667, 0.3685], ["N", 0.8333, 1.0, 0.3685], ["N", 0.6667, 0.1667, 0.3685], ["N", 0.8333, 0.5, 0.3685], ["N", 0.0, 0.8333, 0.3685], ["N", 1.0, 0.3333, 0.3685], ["H", 0.3333, 1.0, 0.3464], ["H", 0.1667, 0.1667, 0.3464], ["H", 0.3333, 0.5, 0.3464], ["H", 0.5, 0.8333, 0.3464], ["H", 0.6667, 0.6667, 0.3464], ["H", 0.6667, 0.1667, 0.3464], ["H", 0.8333, 0.5, 0.3464], ["H", 0.0, 0.8333, 0.3464], ["H", 1.0, 0.3333, 0.3464], ["Ga", 0.9982, 0.4983, 0.9996], ["Ga", 0.1677, 0.8308, 0.9966], ["Ga", 0.0025, 0.0056, 0.001], ["Ga", 0.1751, 0.3407, 0.9973], ["Ga", 0.3417, 0.6684, 0.0], ["Ga", 0.3366, 0.1685, 0.0008], ["Ga", 0.5045, 0.5036, 0.001], ["Ga", 0.6707, 0.8371, 0.0025], ["Ga", 0.4981, 0.9974, 0.0012], ["Ga", 0.6644, 0.3362, 0.9966], ["Ga", 0.835, 0.6708, 0.0031], ["Ga", 0.8365, 0.1698, 0.0012], ["N", 0.1702, 0.6665, 0.0118], ["N", 0.3305, 0.9981, 0.0134], ["N", 0.1706, 0.1709, 0.0138], ["N", 0.3381, 0.5032, 0.0145], ["N", 0.5027, 0.8345, 0.0153], ["N", 0.5016, 0.3349, 0.0139], ["N", 0.6682, 0.6701, 0.0154], ["N", 0.8368, 0.0039, 0.0153], ["N", 0.6664, 0.1692, 0.0124], ["N", 0.832, 0.4999, 0.0137], ["N", 0.0065, 0.8376, 0.0138], ["N", 0.0053, 0.3362, 0.0133], ["Ga", 0.1673, 0.6671, 0.0551], ["Ga", 0.3319, 0.9992, 0.0558], ["Ga", 0.1674, 0.168, 0.0559], ["Ga", 0.3334, 0.4999, 0.0561], ["Ga", 0.4999, 0.833, 0.0568], ["Ga", 0.5006, 0.3335, 0.056], ["Ga", 0.6662, 0.6668, 0.057], ["Ga", 0.834, 0.0006, 0.0569], ["Ga", 0.6665, 0.1676, 0.0555], ["Ga", 0.8325, 0.4989, 0.0559], ["Ga", 0.002, 0.8346, 0.056], ["Ga", 0.0018, 0.3341, 0.0557], ["N", 0.0, 0.5, 0.0701], ["N", 0.1667, 0.8333, 0.0701], ["N", 0.0, 0.0, 0.0701], ["N", 0.1667, 0.3333, 0.0701], ["N", 0.3333, 0.6667, 0.0701], ["N", 0.3333, 0.1667, 0.0701], ["N", 0.5, 0.5, 0.0701], ["N", 0.6667, 0.8333, 0.0701], ["N", 0.5, 0.0, 0.0701], ["N", 0.6667, 0.3333, 0.0701], ["N", 0.8333, 0.6667, 0.0701], ["N", 0.8333, 0.1667, 0.0701], ["Ga", 0.0, 0.5, 0.1124], ["Ga", 0.1667, 0.8333, 0.1124], ["Ga", 0.0, 0.0, 0.1124], ["Ga", 0.1667, 0.3333, 0.1124], ["Ga", 0.3333, 0.6667, 0.1124], ["Ga", 0.3333, 0.1667, 0.1124], ["Ga", 0.5, 0.5, 0.1124], ["Ga", 0.6667, 0.8333, 0.1124], ["Ga", 0.5, 0.0, 0.1124], ["Ga", 0.6667, 0.3333, 0.1124], ["Ga", 0.8333, 0.6667, 0.1124], ["Ga", 0.8333, 0.1667, 0.1124], ["N", 0.1667, 0.6667, 0.1263], ["N", 0.3333, 1.0, 0.1263], ["N", 0.1667, 0.1667, 0.1263], ["N", 0.3333, 0.5, 0.1263], ["N", 0.5, 0.8333, 0.1263], ["N", 0.5, 0.3333, 0.1263], ["N", 0.6667, 0.6667, 0.1263], ["N", 0.8333, 1.0, 0.1263], ["N", 0.6667, 0.1667, 0.1263], ["N", 0.8333, 0.5, 0.1263], ["N", 0.0, 0.8333, 0.1263], ["N", 1.0, 0.3333, 0.1263], ["Ga", 0.1667, 0.6667, 0.1686], ["Ga", 0.3333, 1.0, 0.1686], ["Ga", 0.1667, 0.1667, 0.1686], ["Ga", 0.3333, 0.5, 0.1686], ["Ga", 0.5, 0.8333, 0.1686], ["Ga", 0.5, 0.3333, 0.1686], ["Ga", 0.6667, 0.6667, 0.1686], ["Ga", 0.8333, 1.0, 0.1686], ["Ga", 0.6667, 0.1667, 0.1686], ["Ga", 0.8333, 0.5, 0.1686], ["Ga", 0.0, 0.8333, 0.1686], ["Ga", 1.0, 0.3333, 0.1686], ["N", 0.0, 0.5, 0.1825], ["N", 0.1667, 0.8333, 0.1825], ["N", 0.0, 0.0, 0.1825], ["N", 0.1667, 0.3333, 0.1825], ["N", 0.3333, 0.6667, 0.1825], ["N", 0.3333, 0.1667, 0.1825], ["N", 0.5, 0.5, 0.1825], ["N", 0.6667, 0.8333, 0.1825], ["N", 0.5, 0.0, 0.1825], ["N", 0.6667, 0.3333, 0.1825], ["N", 0.8333, 0.6667, 0.1825], ["N", 0.8333, 0.1667, 0.1825], ["Ga", 0.0, 0.5, 0.2248], ["Ga", 0.1667, 0.8333, 0.2248], ["Ga", 0.0, 0.0, 0.2248], ["Ga", 0.1667, 0.3333, 0.2248], ["Ga", 0.3333, 0.6667, 0.2248], ["Ga", 0.3333, 0.1667, 0.2248], ["Ga", 0.5, 0.5, 0.2248], ["Ga", 0.6667, 0.8333, 0.2248], ["Ga", 0.5, 0.0, 0.2248], ["Ga", 0.6667, 0.3333, 0.2248], ["Ga", 0.8333, 0.6667, 0.2248], ["Ga", 0.8333, 0.1667, 0.2248], ["N", 0.1667, 0.6667, 0.2387], ["N", 0.3333, 1.0, 0.2387], ["N", 0.1667, 0.1667, 0.2387], ["N", 0.3333, 0.5, 0.2387], ["N", 0.5, 0.8333, 0.2387], ["N", 0.5, 0.3333, 0.2387], ["N", 0.6667, 0.6667, 0.2387], ["N", 0.8333, 1.0, 0.2387], ["N", 0.6667, 0.1667, 0.2387], ["N", 0.8333, 0.5, 0.2387], ["N", 0.0, 0.8333, 0.2387], ["N", 1.0, 0.3333, 0.2387], ["H", 0.3333, 1.0, 0.2607], ["H", 0.1667, 0.1667, 0.2607], ["H", 0.3333, 0.5, 0.2607], ["H", 0.5, 0.8333, 0.2607], ["H", 0.6667, 0.6667, 0.2607], ["H", 0.6667, 0.1667, 0.2607], ["H", 0.8333, 0.5, 0.2607], ["H", 0.0, 0.8333, 0.2607], ["H", 1.0, 0.3333, 0.2607], ["O", 0.9701, 0.8279, 0.9099], ["N", 0.6315, 0.4963, 0.6942], ["O", 0.3012, 0.4697, 0.6971], ["O", 0.4701, 0.3495, 0.7344], ["Al", 0.3601, 0.4155, 0.8185], ["O", 0.8933, 0.0047, 0.9031], ["N", 0.1851, 0.4074, 0.8209], ["O", 0.596, 0.0327, 0.8634], ["Al", 0.9996, 0.4062, 0.8912], ["O", 0.0333, 0.0781, 0.6764], ["O", 0.2082, 0.6288, 0.7902], ["O", 0.0619, 0.4591, 0.7425], ["O", 0.8316, 0.7024, 0.9638], ["O", 0.6841, 0.3248, 0.6456], ["Al", 0.2931, 0.6551, 0.895], ["Ti", 0.54, 0.5289, 0.8864], ["Ti", 0.0618, 0.9897, 0.885], ["Ti", 0.6327, 0.6377, 0.6643], ["Al", 0.1134, 0.624, 0.759], ["Al", 0.0364, 0.6305, 0.9345], ["Ti", 0.653, 0.7166, 0.7789], ["O", 0.6203, 0.9859, 0.8038], ["Al", 0.096, 0.0479, 0.7085], ["O", 0.7376, 0.6183, 0.861], ["Ti", 0.3249, 0.0031, 0.6679], ["O", 0.1969, 0.8578, 0.6468], ["O", 0.1978, 0.1533, 0.9108], ["N", 0.9915, 0.8819, 0.8517], ["Ti", 0.2627, 0.3052, 0.8854], ["O", 0.3013, 0.0901, 0.7579], ["Ti", 0.3351, 0.9523, 0.7307], ["O", 0.2015, 0.9356, 0.883], ["O", 0.4534, 0.9417, 0.9632], ["Al", 0.9631, 0.711, 0.7996], ["N", 0.6779, 0.6874, 0.9097], ["Ti", 0.2279, 0.0671, 0.7946], ["O", 0.1137, 0.3365, 0.8862], ["O", 0.3877, 0.6655, 0.9604], ["O", 0.2258, 1.0, 0.7015], ["Al", 0.3198, 0.2717, 0.7559], ["O", 0.9529, 0.6153, 0.768], ["O", 0.5501, 0.6893, 0.6939], ["Al", 0.3117, 0.4965, 0.66], ["O", 0.7722, 0.9176, 0.7699], ["O", 0.6488, 0.9461, 0.9159], ["Al", 0.5092, 0.8341, 0.9438], ["O", 0.7824, 0.1561, 0.7468], ["O", 0.9962, 0.4175, 0.8525], ["N", 0.8191, 0.7487, 0.8013], ["O", 0.7452, 0.3925, 0.7425], ["N", 0.3857, 0.8244, 0.9124], ["N", 0.7761, 0.3216, 0.6937], ["Ti", 0.1479, 0.5555, 0.8302], ["Ti", 0.1533, 0.8626, 0.8469], ["O", 0.0845, 0.8791, 0.7873], ["Al", 0.3255, 0.9235, 0.9355], ["O", 0.5001, 0.9902, 0.6463], ["O", 0.8468, 0.1671, 0.9609], ["O", 0.3697, 0.5452, 0.9056], ["Al", 0.6965, 0.0105, 0.8383], ["Al", 0.9862, 0.8442, 0.9477], ["O", 0.0753, 0.0993, 0.7888], ["O", 0.3402, 0.1457, 0.6463], ["N", 0.506, 0.1484, 0.6932], ["N", 0.851, 0.5583, 0.9194], ["Al", 0.8321, 0.671, 0.8942], ["Ti", 0.5953, 0.317, 0.7119], ["O", 0.7856, 0.6264, 0.6466], ["O", 0.8511, 0.3013, 0.91], ["Al", 0.0005, 0.2104, 0.6679], ["O", 0.5304, 0.5271, 0.9609], ["Ti", 0.6565, 0.1598, 0.6718], ["N", 0.6522, 0.3539, 0.9555], ["Al", 0.4852, 0.2464, 0.9345], ["Al", 0.3714, 0.5075, 0.9446], ["O", 0.2832, 0.0065, 0.8262], ["Al", 0.1802, 0.1742, 0.9481], ["Ti", 0.5301, 0.5412, 0.7213], ["O", 0.9103, 0.606, 0.703], ["O", 0.8765, 0.133, 0.8354], ["Ti", 0.0476, 0.2663, 0.8445], ["O", 0.4029, 0.4208, 0.8561], ["O", 0.1761, 0.2139, 0.7294], ["O", 0.1544, 0.1739, 0.8577], ["O", 0.1559, 0.3471, 0.6468], ["N", 0.4836, 0.3782, 0.9086], ["O", 0.6504, 0.7997, 0.6461], ["N", 0.2194, 0.3481, 0.9579], ["Al", 0.7221, 0.8634, 0.8934], ["O", 0.3325, 0.159, 0.9594], ["O", 0.9702, 0.4896, 0.9601], ["Ti", 0.868, 0.3119, 0.7286], ["O", 0.6765, 0.8733, 0.9629], ["O", 0.4953, 0.0049, 0.7492], ["O", 0.3174, 0.4507, 0.7532], ["O", 0.3466, 0.662, 0.648], ["O", 0.1151, 0.5744, 0.9076], ["O", 0.7101, 0.8585, 0.8546], ["Ti", 0.8318, 0.4906, 0.6691], ["Ti", 0.3692, 0.6117, 0.778], ["N", 0.4887, 0.5863, 0.8019], ["N", 0.1414, 0.8147, 0.9532], ["Ti", 0.507, 0.8456, 0.6759], ["O", 0.0511, 0.6792, 0.8283], ["O", 0.8502, 0.1748, 0.6477], ["N", 0.5111, 0.7607, 0.7605], ["O", 0.0024, 0.2887, 0.7019], ["O", 0.9739, 0.5151, 0.6472], ["O", 0.9841, 0.9297, 0.735], ["Ti", 0.6287, 0.9708, 0.7661], ["Al", 0.8019, 0.7738, 0.8397], ["O", 0.6539, 0.9982, 0.6883], ["Ti", 0.1691, 0.3788, 0.7238], ["Ti", 0.8326, 0.0232, 0.9423], ["Al", 0.8132, 0.3885, 0.9361], ["O", 0.2726, 0.6607, 0.8571], ["O", 0.3767, 0.8666, 0.6949], ["Ti", 0.8222, 0.5819, 0.7369], ["Ti", 0.9497, 0.9367, 0.7725], ["Al", 0.6913, 0.5608, 0.9419], ["O", 0.3408, 0.2784, 0.795], ["Al", 0.5262, 0.9953, 0.8966], ["N", 0.6817, 0.6288, 0.7464], ["N", 0.0037, 0.0146, 0.9589], ["O", 0.4693, 0.5013, 0.6456], ["O", 0.2164, 0.7825, 0.7423], ["O", 0.4589, 0.0893, 0.9175]]}, "definitions": "The barrier for holes is the channel's valence edge less the insulator's, and that for electrons is the insulator's conduction edge less the channel's. By our own rule, the glass's valence edge passes over one filled level for every 20 anions, which in oxides usually puts it 0.2 to 0.7 eV under the highest, and with nitrogen can put it further. Its conduction edge passes over up to as many empty levels that are spread over fewer than ten atoms.", "run_times": ["r²SCAN and HSE06 on the channel's crystal (4 atoms): 11 s on 16 vCPUs (Intel Xeon).", "melt, quench and vibrations of the glass with PET-MAD, 6 runs (114 atoms): 3,258 to 14,313 s each on 4 vCPUs (AMD EPYC).", "r²SCAN relaxation of the glass in the DFT code, 6 runs (114 atoms): 210 to 437 s each on 16 vCPUs (AMD EPYC, Intel Xeon).", "levels of the glass in the DFT code, once with HSE06 and twice with dielectric-dependent PBE0, 6 runs (114 atoms): 281 to 452 s each on 16 vCPUs (AMD EPYC, Intel Xeon).", "melt and quench of the insulator on the channel with PET-MAD, 10 runs (295 atoms): 728 to 14,176 s each on 16 vCPUs (AMD EPYC, Intel Xeon).", "r²SCAN relaxation of the stack in the DFT code, 10 runs (385 atoms): 306 to 834 s each on 16 vCPUs (AMD EPYC, Intel Xeon)."]}